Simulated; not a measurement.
{"formula": "Ca3AlSb3", "space_group": "Cmce", "property": "Mössbauer parameters", "of": {"nucleus": "121Sb"}, "method": {"name": "r²SCAN+rVV10", "program": "dft", "known_error": "In our tests its isomer shifts missed 16 measured ones by 0.5 mm/s on average, and its quadrupole couplings missed 83 measured ones of various elements, three of them Sb's, by 10% in the median."}, "notes": ["The parameters are for atoms at rest. Velocities are for the γ ray of 37.13 keV. The coupling is eQVzz, for the ground level's tabulated quadrupole moment Q of −543 mb (Stone, IAEA, INDC(NDS)-0833, 2021). A site's number counts its element's sites in the structure's order.", "The isomer shift is against InSb, from the density at the nucleus by a straight line that is fitted to the measured shifts of 16 sites. In our tests that line put InSb itself at +0.47 mm/s, and not at zero. How well it ranks similar crystals hasn't been tested.", "Spin–orbit coupling is left out, which can move the gradients at and beside Sb. In our tests it moved some heavy elements' by next to nothing, and Bi's in Bi₂Se₃ by over half.", "The remaining notes are on the crystal's structure and ground state.", "Without spin–orbit coupling, a narrow gap in r²SCAN+rVV10 of a compound of Sb, Te, Hg or Tl can be too wide as well as too narrow.", "With spin–orbit coupling a gap in r²SCAN+rVV10 is usually too narrow, so it needn't be nearer the real one than the gap without."], "caution": "The crystal's structure or ground state is in some doubt; see the notes after the results.", "structure": {"cell": {"a": 19.659, "b": 6.63, "c": 12.959}, "sites": [["Ca", "8f", 0, 0.1926, 0.1452], ["Ca", "16g", 0.1772, 0.2002, 0.8707], ["Al", "8d", 0.413, 0, 0], ["Sb", "8f", 0, 0.2222, 0.3875], ["Sb", "16g", 0.162, 0.2225, 0.6253]], "relaxed_in": "r²SCAN+rVV10", "starting_structure": "a calculated one from the Alexandria database"}, "values": {"sites": {"Sb1": {"isomer_shift_mm_per_s": 1.16, "quadrupole_coupling_mm_per_s": 6.26, "Vzz_1e21_V_per_m2": -14.3, "asymmetry": 0.54, "Vzz_axis": "at 90° to its shortest bond (to Al)"}, "Sb2": {"isomer_shift_mm_per_s": 1.35, "quadrupole_coupling_mm_per_s": -6.42, "Vzz_1e21_V_per_m2": 14.7, "asymmetry": 0.34, "Vzz_axis": "towards a neighbouring Al"}}, "mean_isomer_shift_mm_per_s": 1.29}, "ground_state": {"method": "r²SCAN+rVV10", "program": "dft", "energy_above_hull_meV_per_atom": 26, "magnetic_order": "none"}, "notes_on_the_results": {"notes": ["By Löwdin's projections, Sb1's valence shell holds 1.52 s and 3.99 p electrons, of which the p orbital along the axis of Vzz holds 1.49 electrons, and the two across it 1.25 each on average; Sb2's valence shell holds 1.54 s and 4.15 p electrons, of which the p orbital along the axis of Vzz holds 1.20 electrons, and the two across it 1.47 each on average. These counts move charge from anions to cations, so they compare only between sites with like neighbours, and to about 0.03 electron. In our tests such counts followed large changes of a gradient, but not always those of about 10%. In a few test crystals an s electron was worth about −19 mm/s of shift, and a p electron +1.", "The remaining notes are on the crystal's structure and ground state.", "The crystal lies 26 meV per atom above another structure of this formula, one from the Materials Project in space group Pnma.", "The ground state's band edges weren't searched for again with spin–orbit coupling, so its gap with that may be too wide."]}, "run_times": {"this_property": ["r²SCAN+rVV10 single point with electric field gradients (28 atoms, 48 k-points): 18 s on 16 vCPUs (AMD EPYC).", "r²SCAN+rVV10 single point (28 atoms, 48 k-points): 24 s on 16 vCPUs (AMD EPYC).", "Together these used 11 vCPU-minutes."]}}